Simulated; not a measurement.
{"formula": "Ag3TaBr2Cl6", "space_group": "C2/m", "property": "effective masses", "method": {"name": "r²SCAN+rVV10 without spin–orbit coupling or phonons, as the bare bands' conductivity masses, averaged over each edge's carriers at 300 K", "program": "The DFT code and BoltzTraP2 26.3.1", "known_error": "In our tests against HSE06 with spin–orbit coupling, r²SCAN's mean masses were 8% off for the electrons of 12 semiconductors and 13% off for the holes of nine, which were mostly too light."}, "notes": ["A carrier's mass is the harmonic mean over directions.", "The distance to the next band is the least at one k-point, among the states within 0.1 eV of the edge.", "Spin–orbit coupling on its heavy atoms can change the masses markedly.", "Coordinates of k are in the reciprocal axes of the conventional cell.", "The remaining notes are on the crystal's structure and ground state.", "r²SCAN+rVV10 puts Cu's and Ag's filled d levels too high, so such a compound's gap is typically 1 to 2 eV too narrow, and can close."], "caution": "Some of these results are doubtful; see the notes after them.", "structure": {"cell": {"a": 14.534, "b": 7.274, "c": 5.807, "beta": 96.16}, "sites": [["Ag", "2a", 0, 0, 0], ["Ag", "4f", 0.25, 0.25, 0.5], ["Ta", "2d", 0, 0.5, 0.5], ["Br", "4i", 0.1783, 0, 0.2141], ["Cl", "4i", 0.3816, 0, 0.7463], ["Cl", "8j", 0.0791, 0.2683, 0.7289]], "relaxed_in": "r²SCAN+rVV10", "starting_structure": "a calculated one from the Alexandria database"}, "values": {"electron_mass_mₑ": 2.4, "electron_masses_by_direction_mₑ": {"along b": 1.9, "at 6° from the normal to the ab plane": 2.0, "at 6° from a": 4.7}, "electron_density_of_states_mass_mₑ": 4.7, "effective_density_of_conduction_states_at_300_K_per_cm3": 2.5e+20, "conduction_bottom_at": "zone-boundary point k = (0.5, 0.5, −0.5)", "distance_to_the_next_conduction_band_eV": 0.04, "hole_mass_mₑ": 1.1, "hole_masses_by_direction_mₑ": {"at 8° from the normal to the bc plane": 0.58, "along b": 1.7, "at 8° from c": 2.9}, "hole_density_of_states_mass_mₑ": 2.7, "effective_density_of_valence_states_at_300_K_per_cm3": 1.1e+20, "valence_top_at": "zone-boundary point k = (0.5, 0.5, 0)", "distance_to_the_next_valence_band_eV": 0.03}, "ground_state": {"method": "r²SCAN+rVV10", "program": "dft", "energy_above_hull_meV_per_atom": 36, "magnetic_order": "none"}, "notes_on_the_results": {"notes": ["HSE06 puts the valence top at zone-boundary point k = (1, 0, −0.5), so the holes' masses may differ from these."]}, "run_times": {"this_property": ["r²SCAN+rVV10 single point with band energies, 5 runs (12 atoms, 32 k-points): from 6 s (bands at 57 k-points) to 24 s (bands at 320 k-points) on 16 vCPUs, summing to 66 s.", "r²SCAN+rVV10 single point with band energies (12 atoms, 32 k-points, bands at 15 k-points): 12 s on 4 vCPUs (Intel Xeon).", "BoltzTraP2, band interpolation and Boltzmann transport (12 atoms, 6 bands, 585 irreducible k-points): 19 s on 4 vCPUs (AMD EPYC).", "Together these used 20 vCPU-minutes."]}}